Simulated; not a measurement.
{"material": "amorphous In₆₄Zn₃₁W₅ oxide", "family": "amorphous oxide semiconductors", "design": {"base": "In", "second": "W", "second_percent": 5, "third": "Zn", "third_percent": 31, "fourth": null, "fourth_percent": 0}, "nominal_atomic_percent": {"In": 26.45, "O": 58.68, "W": 2.07, "Zn": 12.81}, "method": "One cell of this glass, which learned potentials quenched from the melt and DFT then relaxed. One cell's values scatter about the glass's. Springs kept the hot anions from pairing. So fast a quench leaves more disorder than a real glass has, and the composition may really crystallise or unmix. VASP then calculated the cells in r²SCAN+rVV10 at one k-point, without spin. A cell counts as relaxed if no force is over 0.15 eV/Å. A learned potential proposes how the ions follow a strain or a field, and directions in which it slides are pinned. That can leave one cell's modulus a fifth too high. The moduli are Voigt's averages, an upper bound. Neighbours are counted within 1.32 times the cation's usual distance to its three nearest anions, and their means are over the cations. The mean bond length averages each kind of bond's median. The formation energy is from the elements' crystals and molecules, whose runs had their own cutoff and k-meshes, with no correction. The electrons' responses are plain r²SCAN's. ε∞ is from our DFT code, by perturbation theory on a 3×3×3 mesh, with the cells as VASP had relaxed them. The ions' part of κ is VASP's, with Born charges from a finite field at one k-point. The spectrum is VASP's, of independent electrons on a 3×3×3 mesh, with the empty bands raised by HSE06's shift. Tauc's line is fitted where α is 30,000 to 200,000 per cm, and no gap is given where it ends well below the cells' lowest transitions. The index is at 633 nm, from our DFT code's ε∞, with that spectrum's dispersion.", "check_against_measurements": {"summary": "Against measurements on dense films and bulk glasses of oxides and oxynitrides, this method's mean error, and its root-mean-square error in a change, were: density 1% low and 5% (45 cases); Young's modulus 18% low and 21% (29 cases); index 1% high and 3% (34 cases); dielectric constant κ 3% low and 37% (76 cases); Tauc gap 13% low and 23% (31 cases, and 1 with no value). Over amorphous materials of all sorts, they were 1% high and 2% for 50 bond lengths, and 1% high and 13% for 53 coordination numbers. No formation energy or thermal conductivity was compared. Those cases had ε∞ from VASP's finite field at one k-point, so the index and κ with our DFT code's ε∞ haven't been compared with measurements.", "properties": {"density": {"bar": "met", "least_change_taken_as_resolved": "12%"}, "Young's modulus": {"bar": "missed, with an error in a change of 21% (23% among films), against a bar of 11% and 64% for predicting no change", "least_change_taken_as_resolved": "26%"}, "refractive index": {"bar": "missed, with an error in a change of 4.1% among films, against a bar of 3.5% and 19% for predicting no change", "least_change_taken_as_resolved": "7%"}, "dielectric constant κ": {"bar": "missed, with an error in a change of 37% (45% among films), against a bar of 15% and 90% for predicting no change", "least_change_taken_as_resolved": "57%"}, "mean bond length": {"bar": "missed, with an error in a change of 2.7% among films, against a bar of 2% and 22% for predicting no change", "least_change_taken_as_resolved": "4%"}, "mean coordination number": {"bar": "missed, with an error in a change of 13% (15% among films), against a bar of 10% and 69% for predicting no change", "least_change_taken_as_resolved": "17%"}}}, "atoms_in_the_cell": {"In": 26, "O": 58, "W": 2, "Zn": 13}, "density_g_per_cm3": 6.729, "youngs_modulus_gpa": 109.513, "mean_coordination": 5.122, "mean_bond_length_angstrom": 2.104, "formation_energy_ev_per_atom": -1.763, "static_dielectric_constant": 17.369, "refractive_index": 2.209, "bulk_modulus_gpa": 111.972, "shear_modulus_gpa": 40.955, "electronic_dielectric_constant": 4.566, "hse06_gap_between_levels_at_gamma_ev": 2.345, "failures": [], "structure_from_the_learned_potential": {"cubic_cell_side_angstrom": 10.846, "positions_angstrom": {"In": [[8.96, 8.534, 3.916], [5.499, 7.686, 8.984], [2.964, 0.158, 3.796], [3.773, 1.425, 6.659], [4.005, 2.132, 9.864], [8.835, 3.296, 4.621], [7.118, 5.903, 3.6], [10.25, 4.835, 7.99], [4.614, 8.448, 3.081], [7.613, 8.858, 0.925], [9.671, 2.034, 10.299], [10.25, 9.811, 9.122], [1.886, 10.669, 0.518], [2.564, 5.892, 3.015], [6.766, 0.11, 3.606], [1.648, 2.621, 2.321], [1.443, 4.496, 10.543], [4.7, 5.285, 0.697], [4.713, 3.325, 3.457], [8.71, 0.309, 6.601], [1.674, 7.189, 8.095], [8.698, 7.394, 7.059], [6.986, 2.572, 1.141], [4.163, 6.691, 5.796], [5.753, 9.353, 6.205], [9.935, 0.669, 2.991]], "O": [[8.466, 5.751, 8.318], [5.242, 2.49, 5.524], [10.726, 0.933, 6.816], [8.259, 3.672, 10.713], [5.88, 9.715, 1.941], [1.155, 8.573, 10.837], [5.527, 5.429, 7.208], [8.615, 0.582, 8.84], [4.748, 3.081, 7.981], [7.711, 7.501, 2.458], [3.464, 4.195, 10.076], [7.618, 9.756, 5.247], [10.763, 9.62, 4.468], [1.328, 9.227, 8.044], [0.263, 3.359, 0.94], [2.494, 10.788, 5.79], [4.137, 8.366, 7.244], [2.869, 0.96, 8.559], [9.403, 6.079, 0.535], [6.048, 4.464, 2.107], [9.463, 8.561, 10.652], [10.804, 6.606, 6.899], [5.862, 1.387, 10.512], [10.127, 3.951, 6.093], [3.962, 6.996, 1.647], [9.575, 9.293, 7.239], [3.514, 6.884, 9.442], [3.938, 4.952, 4.567], [8.501, 10.077, 2.551], [6.94, 4.375, 5.138], [5.428, 0.157, 7.501], [5.713, 7.349, 4.538], [2.935, 1.624, 0.726], [6.847, 8.143, 7.51], [0.358, 0.563, 10.021], [3.56, 9.735, 10.336], [2.697, 5.715, 7.008], [6.142, 6.218, 10.363], [5.946, 1.783, 2.725], [3.213, 4.193, 1.945], [8.757, 4.645, 3.116], [2.827, 9.504, 2.348], [0.539, 6.133, 9.568], [7.477, 2.967, 7.416], [10.745, 2.42, 3.804], [6.435, 9.35, 10.085], [8.866, 1.622, 1.367], [10.664, 7.881, 2.36], [8.801, 6.777, 5.015], [1.038, 0.508, 2.324], [2.808, 7.619, 4.259], [0.219, 3.267, 9.089], [1.307, 6.115, 1.182], [1.11, 5.017, 4.176], [4.908, 10.216, 4.426], [8.354, 1.303, 4.702], [2.1, 2.792, 6.652], [2.985, 2.186, 3.868]], "W": [[6.084, 3.704, 6.687], [10.767, 7.285, 0.662]], "Zn": [[0.723, 10.006, 6.264], [0.553, 2.334, 5.596], [10.504, 5.767, 5.089], [3.896, 5.023, 8.375], [6.697, 0.229, 8.992], [5.112, 10.475, 0.371], [1.089, 1.703, 8.221], [3.062, 7.939, 0.183], [9.505, 4.274, 1.469], [7.865, 5.477, 10.084], [1.336, 8.717, 3.497], [2.307, 4.349, 5.578], [3.214, 9.853, 8.329]]}}, "structure_relaxed_by_dft": {"cubic_cell_side_angstrom": 10.819, "positions_angstrom": {"In": [[8.937, 8.508, 3.884], [5.469, 7.673, 8.957], [2.921, 0.141, 3.794], [3.8, 1.399, 6.624], [4.006, 2.129, 9.846], [8.824, 3.288, 4.619], [7.092, 5.887, 3.603], [10.19, 4.798, 7.972], [4.604, 8.433, 3.076], [7.573, 8.798, 0.902], [9.651, 2.031, 10.275], [10.217, 9.789, 9.098], [1.877, 10.645, 0.521], [2.554, 5.885, 2.996], [6.755, 0.103, 3.576], [1.636, 2.629, 2.333], [1.45, 4.484, 10.52], [4.687, 5.276, 0.689], [4.703, 3.315, 3.457], [8.65, 0.336, 6.601], [1.655, 7.162, 8.093], [8.672, 7.377, 7.028], [6.979, 2.592, 1.149], [4.143, 6.678, 5.795], [5.752, 9.312, 6.165], [9.907, 0.662, 2.994]], "O": [[8.412, 5.723, 8.277], [5.241, 2.526, 5.52], [10.681, 0.938, 6.814], [8.234, 3.659, 10.65], [5.864, 9.684, 1.928], [1.132, 8.581, 10.811], [5.511, 5.423, 7.217], [8.602, 0.592, 8.851], [4.808, 3.054, 8.0], [7.664, 7.476, 2.455], [3.466, 4.184, 10.048], [7.607, 9.717, 5.206], [10.727, 9.607, 4.44], [1.292, 9.193, 8.027], [0.261, 3.354, 0.938], [2.477, 10.746, 5.79], [4.115, 8.368, 7.23], [2.902, 0.945, 8.525], [9.345, 6.065, 0.541], [6.027, 4.453, 2.093], [9.423, 8.517, 10.601], [10.767, 6.586, 6.901], [5.857, 1.388, 10.504], [10.128, 3.936, 6.078], [3.961, 6.98, 1.653], [9.52, 9.286, 7.216], [3.483, 6.863, 9.425], [3.929, 4.959, 4.538], [8.485, 10.044, 2.502], [6.952, 4.397, 5.167], [5.526, 0.197, 7.405], [5.697, 7.348, 4.549], [2.911, 1.635, 0.714], [6.813, 8.084, 7.472], [0.369, 0.572, 9.989], [3.549, 9.713, 10.308], [2.673, 5.695, 6.991], [6.127, 6.252, 10.366], [5.944, 1.789, 2.728], [3.197, 4.174, 1.931], [8.67, 4.585, 3.079], [2.818, 9.466, 2.324], [0.503, 6.143, 9.583], [7.531, 2.916, 7.376], [10.733, 2.416, 3.802], [6.416, 9.328, 10.039], [8.848, 1.633, 1.378], [10.634, 7.832, 2.351], [8.791, 6.746, 4.985], [1.041, 0.51, 2.327], [2.79, 7.606, 4.259], [0.242, 3.268, 9.069], [1.32, 6.101, 1.176], [1.106, 4.991, 4.143], [4.885, 10.206, 4.409], [8.336, 1.296, 4.687], [2.132, 2.773, 6.642], [2.984, 2.173, 3.87]], "W": [[6.113, 3.696, 6.709], [10.732, 7.255, 0.631]], "Zn": [[0.686, 9.975, 6.25], [0.57, 2.308, 5.593], [10.508, 5.765, 5.084], [3.883, 4.998, 8.347], [6.681, 0.252, 8.984], [5.097, 10.457, 0.366], [1.104, 1.68, 8.211], [3.047, 7.93, 0.202], [9.483, 4.266, 1.459], [7.836, 5.479, 10.061], [1.316, 8.674, 3.472], [2.299, 4.326, 5.557], [3.166, 9.811, 8.31]]}}, "run_times": ["r²SCAN response to a field in our DFT code, 4 runs (97 to 99 atoms): 28 to 36 s each on one H100."]}